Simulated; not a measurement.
{"formula": "KSi2N3", "space_group": "Cmc2_1", "property": "relaxed structure and formation energy", "method": {"name": "r²SCAN", "program": "dft", "known_error": "On compounds other than oxides and halides in our tests, it missed measured formation enthalpies by 0.06 eV per atom and volumes by 1.6% on average. Its competing phases and elements may have used any of our builds. Put on one zero, their energies agreed within 0.13 meV per atom in nine of ten, but about one magnetic run in fifty ended in another state."}, "notes": ["A learned potential took the relaxation's first steps, and DFT finished it. No distortion of lower symmetry was looked for, except any that an order of spins or orbitals brings, so the crystal may be unstable against one.", "The hull is built from a list of measured and predicted phases of these elements, in the same method. Most of those were relaxed by a learned potential and then loosely by DFT, which in a few left the potential's cell as it was.", "A label such as N1 counts that element's sites, in the structure's order.", "The formation energy is relative to bcc K, diamond Si and N₂ molecules.", "The relaxed crystal is itself among the listed phases, one from the Materials Project.", "The gap in r²SCAN is typically 20 to 30% too narrow, by our tests."], "structure": {"cell": {"a": 9.486, "b": 5.659, "c": 5.002}, "sites": [["K", "4a", 0, 0.148, 0], ["Si", "8b", 0.1745, 0.3592, 0.4929], ["N", "4a", 0, 0.3289, 0.5055], ["N", "8b", 0.2385, 0.3811, 0.1578]], "relaxed_in": "r²SCAN", "before_relaxation": {"source": "a calculated one from the Materials Project", "space_group": "Cmc2_1", "cell": {"a": 9.49, "b": 5.66, "c": 5.005}, "sites": [["K", "4a", 0, 0.1484, 0], ["Si", "8b", 0.1744, 0.359, 0.493], ["N", "4a", 0, 0.3285, 0.5056], ["N", "8b", 0.2384, 0.3812, 0.1578]]}}, "values": {"formation_energy_eV_per_atom": -1.113, "energy_above_hull_meV_per_atom": 21, "cohesive_energy_eV_per_atom": 5.21, "band_gap_eV": 4.28, "gap_is_direct": false, "least_direct_gap_eV": 4.69, "density_g_per_cm3": 3.4, "volume_Å3_per_atom": 11.19, "magnetic_order": "none", "dimensions_of_bonding": 3, "is_polar": true, "nearest_neighbours_Å": {"Si–N": 1.66, "K–N": 2.68}, "neighbours": {"K": "10 N at 2.68 to 3.02 Å and 2 K at 3.01 Å", "Si": "4 N (1 at 1.66 and 3 at 1.79 Å) [SiN₄ tetrahedron, angles 105 to 114°]", "N1": "2 Si at 1.66 Å (167° apart) and 4 K at 2.68 to 2.96 Å", "N2": "3 Si at 1.79 Å and 3 K (1 at 2.73, 1 at 3.01 and 1 at 3.02 Å)"}, "shortest_distances_of_other_pairs_Å": {"Si–Si": 2.97, "K–Si": 3.09}, "lowest_mixture_of_other_formulas": [{"formula": "KSi5N7", "space_group": "Pna2_1", "share_of_atoms": 0.722, "formation_energy_eV_per_atom": -1.196, "structure_is_from": "the Materials Project"}, {"formula": "K2SiN2", "space_group": "Ibam", "share_of_atoms": 0.278, "formation_energy_eV_per_atom": -0.706, "structure_is_from": "our own calculations"}], "energy_above_that_mixture_meV_per_atom": -53}, "notes_on_the_results": {"notes": ["Through its 4 N, Si shares corners with 7 Si (Si–N–Si 112 to 167°). That count leaves out K.", "The crystal lies 21 meV per atom above another structure of this formula, one built by analogy with a form of KSi₂P₃, in space group C2/c. That structure has a formation energy of −1.134 eV per atom and 12.2 Å³ per atom, and is listed with 48 atoms in its primitive cell. On its own mesh of k-points, that structure's gap is 3.8 eV in r²SCAN.", "No moments survive from a start with parallel spins.", "The band gap is indirect, from Γ to a point near k = (1, 0.32, 0). The least direct gap lies at a point near k = (0, 0.6, 0). Here k is in the reciprocal axes of the conventional cell."]}, "run_times": {"relaxation_and_ground_state": ["r²SCAN single point, 2 runs (12 atoms): 9 s (72 k-points, spin-polarised) and 31 s (288 k-points) on 4 vCPUs (Intel Xeon).", "r²SCAN relaxation (12 atoms, 72 k-points, 6 steps): 12 s on 4 vCPUs (Intel Xeon Platinum 8488C).", "r²SCAN single point with band energies, 3 runs (12 atoms, 72 k-points): from 8 s (bands at 14 k-points) to 14 s (bands at 85 k-points) on 4 vCPUs (Intel Xeon 6975P-C), summing to 33 s.", "Together these used 5.7 vCPU-minutes."]}}